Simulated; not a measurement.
{"formula": "Sr2Co(SeO3)2Cl2", "space_group": "P2_1/c", "property": "infrared spectrum", "method": {"name": "r²SCAN+U (U = 2.3 eV on Co), from the harmonic vibrations at Γ and the Born charges, with those charges from Berry phases, and with the electronic permittivity in HSE06", "program": "dft", "known_error": "In our tests of r²SCAN on 200 measured infrared and Raman lines of 41 crystals, half of the frequencies were within 1.6% and nine in ten within 7%, soft ones worst, but no intensity was compared with a measurement; none of those tests was on a magnet."}, "notes": ["In our tests HSE06's electronic permittivity was 5% below the measured one in MnO, and 7 to 25% below PBEsol+U's in four oxides.", "By symmetry, the optical modes are 18Ag + 18Bg, seen in Raman spectra alone; and 20Au + 19Bu, seen in infrared spectra alone.", "Only a few kinds of bond are examined in naming a mode's motion, so it may also stretch others.", "The lines are at their harmonic, transverse frequencies. Stability away from Γ wasn't calculated. Intensities are areas, averaged over directions and for a mole of the formula as it's written. A relative one has the largest as 100, and is null where symmetry forbids the line. Brackets give the direction of the field that is absorbed. Only the main shares of the kinetic energy are given.", "The remaining notes are on the crystal's structure and ground state.", "In our tests on oxides, the gap in r²SCAN with a U missed measured ones by 0.5 eV on average, and was about as often too wide as too narrow.", "r²SCAN+U can choose the wrong magnetic order, or give one to a crystal that really has none."], "values": {"infrared_active_lines": 39, "strongest_line_cm-1": 675, "its_intensity_km_per_mol": 1264, "total_intensity_km_per_mol": 5334, "highest_polar_longitudinal_frequency_cm-1": 855, "lines": [{"frequency_cm-1": 59, "symmetry": "Bg", "relative_intensity": null, "raman_active": true, "kinetic_energy": "Sr 70%, Se 17%"}, {"frequency_cm-1": 64, "symmetry": "Au (∥ b)", "relative_intensity": 0, "raman_active": false, "kinetic_energy": "Se 33%, Cl 19%, O 18%"}, {"frequency_cm-1": 64, "symmetry": "Ag", "relative_intensity": null, "raman_active": true, "kinetic_energy": "Sr 65%, Se 17%"}, {"frequency_cm-1": 68, "symmetry": "Bu (⊥ b)", "relative_intensity": 3, "raman_active": false, "kinetic_energy": "Se 35%, O 19%, Cl 16%"}, {"frequency_cm-1": 75, "symmetry": "Au (∥ b)", "relative_intensity": 2, "raman_active": false, "kinetic_energy": "Cl 31%, Se 25%, O 24%"}, {"frequency_cm-1": 78, "symmetry": "Bg", "relative_intensity": null, "raman_active": true, "kinetic_energy": "Cl 43%, O 34%, Se 17%"}, {"frequency_cm-1": 80, "symmetry": "Bu (⊥ b)", "relative_intensity": 12, "raman_active": false, "kinetic_energy": "Sr 33%, Cl 33%, O 16%"}, {"frequency_cm-1": 83, "symmetry": "Ag", "relative_intensity": null, "raman_active": true, "kinetic_energy": "Sr 45%, O 23%, Se 19%"}, {"frequency_cm-1": 93, "symmetry": "Au (∥ b)", "relative_intensity": 0, "raman_active": false, "kinetic_energy": "Sr 84%"}, {"frequency_cm-1": 93, "symmetry": "Bg", "relative_intensity": null, "raman_active": true, "kinetic_energy": "Sr 38%, Cl 22%, Se 22%"}, {"frequency_cm-1": 96, "symmetry": "Ag", "relative_intensity": null, "raman_active": true, "kinetic_energy": "Sr 72%"}, {"frequency_cm-1": 101, "symmetry": "Ag", "relative_intensity": null, "raman_active": true, "kinetic_energy": "Cl 66%, O 21%"}, {"frequency_cm-1": 101, "symmetry": "Bg", "relative_intensity": null, "raman_active": true, "kinetic_energy": "Sr 43%, Se 26%, O 26%"}, {"frequency_cm-1": 104, "symmetry": "Bu (⊥ b)", "relative_intensity": 4, "raman_active": false, "kinetic_energy": "Sr 42%, O 32%"}, {"frequency_cm-1": 108, "symmetry": "Au (∥ b)", "relative_intensity": 1, "raman_active": false, "kinetic_energy": "Co 26%, Cl 25%, Sr 21%"}, {"frequency_cm-1": 117, "symmetry": "Au (∥ b)", "relative_intensity": 0, "raman_active": false, "kinetic_energy": "Sr 55%, Cl 18%"}, {"frequency_cm-1": 117, "symmetry": "Ag", "relative_intensity": null, "raman_active": true, "kinetic_energy": "Se 41%, O 27%, Sr 20%", "motion": "shifts SeO₃ groups"}, {"frequency_cm-1": 123, "symmetry": "Bg", "relative_intensity": null, "raman_active": true, "kinetic_energy": "Se 42%, O 30%, Sr 17%", "motion": "shifts SeO₃ groups"}, {"frequency_cm-1": 131, "symmetry": "Au (∥ b)", "relative_intensity": 6, "raman_active": false, "kinetic_energy": "Sr 39%, Cl 25%"}, {"frequency_cm-1": 132, "symmetry": "Ag", "relative_intensity": null, "raman_active": true, "kinetic_energy": "Sr 39%, O 30%, Se 28%"}, {"frequency_cm-1": 133, "symmetry": "Bu (⊥ b)", "relative_intensity": 2, "raman_active": false, "kinetic_energy": "Cl 69%"}, {"frequency_cm-1": 137, "symmetry": "Bu (⊥ b)", "relative_intensity": 0, "raman_active": false, "kinetic_energy": "Sr 58%, Co 21%"}, {"frequency_cm-1": 142, "symmetry": "Ag", "relative_intensity": null, "raman_active": true, "kinetic_energy": "Se 40%, Sr 31%, O 23%"}, {"frequency_cm-1": 142, "symmetry": "Au (∥ b)", "relative_intensity": 0, "raman_active": false, "kinetic_energy": "Cl 29%, O 23%, Sr 20%"}, {"frequency_cm-1": 147, "symmetry": "Bg", "relative_intensity": null, "raman_active": true, "kinetic_energy": "Se 33%, Cl 30%, Sr 20%"}, {"frequency_cm-1": 158, "symmetry": "Bg", "relative_intensity": null, "raman_active": true, "kinetic_energy": "Cl 43%, Sr 33%"}, {"frequency_cm-1": 162, "symmetry": "Bu (⊥ b)", "relative_intensity": 8, "raman_active": false, "kinetic_energy": "Co 29%, O 25%, Cl 20%"}, {"frequency_cm-1": 162, "symmetry": "Bu (⊥ b)", "relative_intensity": 13, "raman_active": false, "kinetic_energy": "Sr 38%, Cl 23%, Co 18%"}, {"frequency_cm-1": 165, "symmetry": "Ag", "relative_intensity": null, "raman_active": true, "kinetic_energy": "Cl 85%"}, {"frequency_cm-1": 177, "symmetry": "Bg", "relative_intensity": null, "raman_active": true, "kinetic_energy": "Cl 49%, Se 19%, O 17%"}, {"frequency_cm-1": 177, "symmetry": "Au (∥ b)", "relative_intensity": 3, "raman_active": false, "kinetic_energy": "Co 40%, Se 36%"}, {"frequency_cm-1": 180, "symmetry": "Au (∥ b)", "relative_intensity": 3, "raman_active": false, "kinetic_energy": "O 34%, Cl 30%, Co 26%"}, {"frequency_cm-1": 185, "symmetry": "Ag", "relative_intensity": null, "raman_active": true, "kinetic_energy": "Cl 52%, Se 33%"}, {"frequency_cm-1": 190, "symmetry": "Bu (⊥ b)", "relative_intensity": 1, "raman_active": false, "kinetic_energy": "O 27%, Co 26%, Se 25%"}, {"frequency_cm-1": 194, "symmetry": "Bu (⊥ b)", "relative_intensity": 0, "raman_active": false, "kinetic_energy": "Cl 35%, O 23%, Se 18%"}, {"frequency_cm-1": 195, "symmetry": "Au (∥ b)", "relative_intensity": 18, "raman_active": false, "kinetic_energy": "Cl 50%, Co 32%"}, {"frequency_cm-1": 196, "symmetry": "Ag", "relative_intensity": null, "raman_active": true, "kinetic_energy": "O 49%, Cl 29%"}, {"frequency_cm-1": 196, "symmetry": "Bg", "relative_intensity": null, "raman_active": true, "kinetic_energy": "Cl 67%, O 20%"}, {"frequency_cm-1": 199, "symmetry": "Au (∥ b)", "relative_intensity": 6, "raman_active": false, "kinetic_energy": "O 51%, Cl 29%"}, {"frequency_cm-1": 200, "symmetry": "Bg", "relative_intensity": null, "raman_active": true, "kinetic_energy": "Sr 40%, O 39%, Se 18%"}, {"frequency_cm-1": 200, "symmetry": "Bu (⊥ b)", "relative_intensity": 2, "raman_active": false, "kinetic_energy": "O 30%, Cl 27%, Co 26%"}, {"frequency_cm-1": 215, "symmetry": "Bu (⊥ b)", "relative_intensity": 11, "raman_active": false, "kinetic_energy": "Co 57%, O 20%"}, {"frequency_cm-1": 215, "symmetry": "Au (∥ b)", "relative_intensity": 0, "raman_active": false, "kinetic_energy": "Co 54%, O 23%, Se 17%"}, {"frequency_cm-1": 219, "symmetry": "Ag", "relative_intensity": null, "raman_active": true, "kinetic_energy": "O 88%", "motion": "turns SeO₃ groups"}, {"frequency_cm-1": 233, "symmetry": "Bg", "relative_intensity": null, "raman_active": true, "kinetic_energy": "O 86%", "motion": "turns SeO₃ groups"}, {"frequency_cm-1": 250, "symmetry": "Au (∥ b)", "relative_intensity": 0, "raman_active": false, "kinetic_energy": "O 72%, Co 17%"}, {"frequency_cm-1": 254, "symmetry": "Bu (⊥ b)", "relative_intensity": 7, "raman_active": false, "kinetic_energy": "O 57%, Co 29%"}, {"frequency_cm-1": 263, "symmetry": "Ag", "relative_intensity": null, "raman_active": true, "kinetic_energy": "O 74%, Cl 16%", "motion": "turns SeO₃ groups"}, {"frequency_cm-1": 266, "symmetry": "Bg", "relative_intensity": null, "raman_active": true, "kinetic_energy": "O 69%, Cl 16%", "motion": "turns SeO₃ groups"}, {"frequency_cm-1": 269, "symmetry": "Bu (⊥ b)", "relative_intensity": 23, "raman_active": false, "kinetic_energy": "O 74%, Co 18%", "motion": "turns SeO₃ groups"}, {"frequency_cm-1": 270, "symmetry": "Au (∥ b)", "relative_intensity": 7, "raman_active": false, "kinetic_energy": "O 57%, Co 28%"}, {"frequency_cm-1": 393, "symmetry": "Au (∥ b)", "relative_intensity": 5, "raman_active": false, "kinetic_energy": "O 89%", "motion": "bends SeO₃ groups"}, {"frequency_cm-1": 396, "symmetry": "Ag", "relative_intensity": null, "raman_active": true, "kinetic_energy": "O 91%", "motion": "bends SeO₃ groups"}, {"frequency_cm-1": 396, "symmetry": "Bg", "relative_intensity": null, "raman_active": true, "kinetic_energy": "O 92%", "motion": "bends SeO₃ groups"}, {"frequency_cm-1": 399, "symmetry": "Ag", "relative_intensity": null, "raman_active": true, "kinetic_energy": "O 92%", "motion": "bends SeO₃ groups"}, {"frequency_cm-1": 407, "symmetry": "Bu (⊥ b)", "relative_intensity": 9, "raman_active": false, "kinetic_energy": "O 88%", "motion": "bends SeO₃ groups"}, {"frequency_cm-1": 411, "symmetry": "Bg", "relative_intensity": null, "raman_active": true, "kinetic_energy": "O 90%", "motion": "bends SeO₃ groups"}, {"frequency_cm-1": 419, "symmetry": "Bu (⊥ b)", "relative_intensity": 2, "raman_active": false, "kinetic_energy": "O 92%", "motion": "bends SeO₃ groups"}, {"frequency_cm-1": 421, "symmetry": "Au (∥ b)", "relative_intensity": 4, "raman_active": false, "kinetic_energy": "O 91%", "motion": "bends SeO₃ groups"}, {"frequency_cm-1": 496, "symmetry": "Bu (⊥ b)", "relative_intensity": 33, "raman_active": false, "kinetic_energy": "O 77%, Se 18%", "motion": "bends SeO₃ groups"}, {"frequency_cm-1": 501, "symmetry": "Ag", "relative_intensity": null, "raman_active": true, "kinetic_energy": "O 83%, Se 16%", "motion": "bends SeO₃ groups"}, {"frequency_cm-1": 512, "symmetry": "Bg", "relative_intensity": null, "raman_active": true, "kinetic_energy": "O 84%, Se 15%", "motion": "bends SeO₃ groups"}, {"frequency_cm-1": 521, "symmetry": "Au (∥ b)", "relative_intensity": 5, "raman_active": false, "kinetic_energy": "O 79%", "motion": "bends SeO₃ groups"}, {"frequency_cm-1": 661, "symmetry": "Ag", "relative_intensity": null, "raman_active": true, "kinetic_energy": "O 83%, Se 17%", "motion": "stretches Se–O antisymmetrically"}, {"frequency_cm-1": 664, "symmetry": "Bg", "relative_intensity": null, "raman_active": true, "kinetic_energy": "O 83%, Se 17%", "motion": "stretches Se–O antisymmetrically"}, {"frequency_cm-1": 673, "symmetry": "Au (∥ b)", "relative_intensity": 5, "raman_active": false, "kinetic_energy": "O 83%, Se 17%", "motion": "stretches Se–O antisymmetrically"}, {"frequency_cm-1": 675, "symmetry": "Bu (⊥ b)", "relative_intensity": 100, "raman_active": false, "kinetic_energy": "O 83%, Se 17%", "motion": "stretches Se–O antisymmetrically"}, {"frequency_cm-1": 730, "symmetry": "Au (∥ b)", "relative_intensity": 75, "raman_active": false, "kinetic_energy": "O 85%", "motion": "stretches Se–O"}, {"frequency_cm-1": 743, "symmetry": "Ag", "relative_intensity": null, "raman_active": true, "kinetic_energy": "O 84%, Se 16%", "motion": "stretches Se–O"}, {"frequency_cm-1": 744, "symmetry": "Bu (⊥ b)", "relative_intensity": 6, "raman_active": false, "kinetic_energy": "O 86%", "motion": "stretches Se–O"}, {"frequency_cm-1": 758, "symmetry": "Bg", "relative_intensity": null, "raman_active": true, "kinetic_energy": "O 86%", "motion": "stretches Se–O"}, {"frequency_cm-1": 831, "symmetry": "Bu (⊥ b)", "relative_intensity": 26, "raman_active": false, "kinetic_energy": "O 87%", "motion": "stretches Se–O"}, {"frequency_cm-1": 834, "symmetry": "Ag", "relative_intensity": null, "raman_active": true, "kinetic_energy": "O 88%", "motion": "stretches Se–O"}, {"frequency_cm-1": 839, "symmetry": "Bg", "relative_intensity": null, "raman_active": true, "kinetic_energy": "O 87%", "motion": "stretches Se–O"}, {"frequency_cm-1": 842, "symmetry": "Au (∥ b)", "relative_intensity": 14, "raman_active": false, "kinetic_energy": "O 87%", "motion": "stretches Se–O"}]}, "structure": {"cell": {"a": 5.371, "b": 6.45, "c": 13.211, "beta": 111.27}, "sites": [["Sr", "4e", 0.2817, 0.201, 0.7666], ["Co", "2a", 0, 0, 0], ["Se", "4e", 0.42, 0.7383, 0.9252], ["Cl", "4e", 0.064, 0.6709, 0.107], ["O", "4e", 0.1261, 0.6235, 0.3794], ["O", "4e", 0.3795, 0.573, 0.8227], ["O", "4e", 0.3838, 0.0785, 0.106]], "relaxed_in": "r²SCAN+U (U = 2.3 eV on Co)", "starting_structure": "a calculated one from the Materials Project"}, "ground_state": {"method": "r²SCAN+U", "program": "dft", "energy_above_hull_meV_per_atom": 0, "magnetic_order": "antiferromagnetic"}, "notes_on_the_results": {"notes": ["The Born charges, as means over directions and each element's atoms, are 2.67 for Sr, 2.34 for Co, 2.56 for Se, −1.24 for Cl and −1.72 for O. A line's dipole needn't follow from the mean Born charges, since their principal values run from 1.61 to 3.10 for Se, from −1.61 to −0.89 for Cl and from −2.72 to −1.03 for O."]}, "run_times": {"this_property": ["r²SCAN+U finite-difference Γ-point phonons with their ground state (52 atoms, 12 k-points, spin-polarised): 53 min on 16 vCPUs (Intel Xeon).", "r²SCAN+U single point with Berry-phase polarisation, 40 runs (52 atoms, 24 k-points, spin-polarised): 45 s to 5.2 min each on 16 vCPUs, summing to 90 min.", "HSE06 single point (52 atoms, 9 k-points, spin-polarised): 62 min on 16 vCPUs (Intel Xeon).", "HSE06 DFPT permittivity and Born charges with their ground state (52 atoms, 9 k-points, further k-points of its own for the field's response, spin-polarised): 27 min on 32 vCPUs (Intel Xeon).", "Together these used 69 vCPU-hours."]}}